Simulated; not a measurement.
{"formula": "BiTa7O19", "space_group": "P-6c2", "property": "point defect", "of": {"defect": "Ta on Bi's site"}, "method": {"name": "HSE06 supercell at one k-point, with the atoms held where r²SCAN left them after a search in PBEsol, and corrected for its size", "program": "VASP 6.6.1, with our DFT code for the band gap and the permittivities, and pydefect 0.10.1 for the correction"}, "notes": ["Charges from +2 to −2 were calculated, in a supercell of 162 atoms whose images lie 10.8 Å apart. There, at one mean-value k-point, away from Γ, VASP relaxed 18 defect structures with PBEsol, and then, with r²SCAN, the best at each charge that the defect held. A relaxation stops, often at its first step in the second functional, once it is predicted to gain under 4 meV more in the first or 8 meV in the second, and that gain is counted. One that runs out of steps may have up to 50 meV left. The size correction (after Kumagai and Oba) uses a static permittivity of 40 to 75 by axis.", "Where Ta has a partly filled d or f shell, its levels are less sure, since its structures and spins come from semilocal functionals, and a hybrid too can misplace such a shell.", "Each charge's spin was chosen at a k-point that splits degenerate levels, and in PBEsol unless another came close there, so a higher one may be the true one. Only the nearest neighbours are listed, so longer bonds may be left out.", "In such a compound of Bi and Ta, HSE06's gap may be too wide as well as too narrow, and the levels' depths err with it.", "The remaining notes are on the crystal's structure and ground state.", "With spin–orbit coupling a gap in r²SCAN is usually too narrow, so it needn't be nearer the real one than the gap without."], "caution": "Some of these results are doubtful; see the notes after them.", "values": {"host_band_gap_eV": 4.42, "stable_charges": [2, 1, 0], "transition_levels": [{"charges": "+2/+1", "above_valence_band_eV": 3.5, "below_conduction_band_eV": 0.91}, {"charges": "+1/0", "above_valence_band_eV": null, "below_conduction_band_eV": null}]}, "structure": {"cell": {"a": 6.226, "c": 20.055}, "sites": [["Bi", "2a", 0, 0, 0], ["Ta", "2c", "1/3", "2/3", 0], ["Ta", "12l", 0.0266, 0.3341, 0.1564], ["O", "4g", 0, 0, 0.134], ["O", "4h", "1/3", "2/3", 0.1669], ["O", "6k", 0.0437, 0.2922, 0.25], ["O", "12l", 0.0991, 0.3832, 0.0571], ["O", "12l", 0.4209, 0.0875, 0.6537]], "relaxed_in": "r²SCAN", "starting_structure": "a measured one from the Crystallography Open Database"}, "ground_state": {"method": "r²SCAN", "program": "our DFT code", "energy_above_hull_meV_per_atom": 0, "magnetic_order": "none"}, "notes_on_the_results": {"notes": ["VASP then ran HSE06 on three of the defect's structures and on the perfect cell, with the atoms held. Those are the states that were stable in r²SCAN or might become so, with any other spin that lay lowest in PBEsol but that neither of the two could hold, and the hybrid hasn't tested any other charge. The valence-band top is the perfect cell's highest level, moved by r²SCAN's step from its k-point to the true top, and the gap of 4.4 eV is HSE06's by our DFT code. These values leave out spin–orbit coupling, which narrows the ground state's gap by 0.31 eV.", "A carrier is widely spread in the hybrid. In so small a cell its exchange with itself and the size correction then make its level too deep, so that isn't settled.", "As the Fermi level rises through the gap, the defect's charge goes from +2 to +1, then 0. (+2/+1) lies 3.50 eV above the valence-band top and 0.91 eV below the conduction-band bottom. (+1/0) isn't settled, and came out 4.36 eV above the valence-band top and 0.05 eV below the conduction-band bottom. No negative state was found to be stable in the gap.", "Counting from the valence-band top, the study from r²SCAN's energies, in the same gap, has (+2/+1) at 3.53 eV; (+1/0) at 4.35 eV.", "At a charge of +2, it has 6 O at 2.06 Å, where Bi had 8 O at 2.43 to 2.69 Å (of which 2 O are now 3.01 Å away). At a charge of +1, with one unpaired electron and 86% of the atoms' spin on one Ta, it has 6 O at 2.13 Å, where Bi had 8 O at 2.43 to 2.69 Å (of which 2 O are now 2.99 Å away). At a charge of 0, with two unpaired electrons and 40% of the atoms' spin on one Ta, it has 6 O at 2.13 Å, where Bi had 8 O at 2.43 to 2.69 Å (of which 2 O are now 2.99 Å away).", "At a charge of 0 a carrier has a wide orbital, which in so small a cell gains up to 0.06 eV too much by exchange with itself, so it may be bound that much less.", "The remaining notes are on the crystal's structure and ground state.", "The ground state's band edges weren't searched for again with spin–orbit coupling, so its gap with that may be too wide.", "Without spin–orbit coupling, a wide gap in r²SCAN of an oxide of Bi is typically within about 10% of the measured edge of absorption."], "on_the_method": {"known_error": "This sort of defect wasn't checked systematically, but donors' levels deeper than 0.1 eV were 0.3 eV from measured ones on average, and anion vacancies' 0.5 eV."}}, "run_times": {"this_property": ["Our DFT code, r²SCAN single point (54 atoms, 32 k-points): 49 s on 4 vCPUs (AMD EPYC).", "Our DFT code, HSE06 single point with band energies (54 atoms, 9 k-points, bands at 1 k-point): 3.2 min on 16 vCPUs (AMD EPYC).", "Our DFT code, r²SCAN single point with band energies (54 atoms, 50 k-points, bands at 4 k-points): 45 s on 4 vCPUs (Intel Xeon 6975P-C).", "Our DFT code, r²SCAN DFPT Γ-point phonons, permittivity and Born charges with their ground state (54 atoms, 32 k-points, further k-points of its own for the field's response): 8.1 min on 16 vCPUs (AMD EPYC).", "pydefect, finite-size charge corrections, 17 runs: 2 to 4 s each on 4 vCPUs, summing to 45 s.", "Its runs, timed or not, include those on the perfect crystal, and the semilocal search for the defect's structures."]}}